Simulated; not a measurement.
{"formula": "Gd0.625Y0.375VO3", "space_group": "Pnma", "property": "random alloy", "of": {"alloy": "Gd1-xYxVO3", "x": 0.375}, "method": {"name": "r²SCAN+U (U = 1 eV on V) on a special quasirandom cell of 80 atoms, at 0 K and without the entropy of mixing; the gap is HSE06's without spin–orbit coupling, from that cell's highest filled level to its lowest empty one", "program": "The DFT code, and icet 4.0 for the arrangement", "known_error": "In our tests on seven magnetic oxides of Ti or V, HSE06's gap was 0.9 to 2.2 eV wider than the measured one."}, "notes": ["The gap is that of one small arrangement, whose outermost levels may lie on a few atoms, so it can differ in a larger cell.", "r²SCAN+U can choose the wrong magnetic order for an end member, or give one to a crystal that really has none.", "The distances are means over each shared site's 8 nearest atoms."], "structure": {"cell": {"a": 5.696, "b": 7.568, "c": 5.309}, "sites": [[{"Gd": 0.625, "Y": 0.375}, "4c", 0.069, 0.25, 0.4816], ["V", "4a", 0, 0, 0], ["O", "4c", 0.4601, 0.25, 0.6088], ["O", "8d", 0.1908, 0.5545, 0.6974]], "relaxed_in": "r²SCAN+U", "starting_structure": "one between the relaxed GdVO3 and YVO3, both begun in the structure of GdVO3, which is a calculated one from the Materials Project"}, "values": {"band_gap_eV": 2.37, "mixing_energy_meV_per_atom": 0.7, "interaction_parameter_eV_per_shared_site": 0.015, "formation_energy_eV_per_atom": -3.253, "net_spin_moment_μB_per_atom": 0.48, "mean_sizes_of_spin_moments_in_atomic_spheres_μB": {"Gd": 6.83, "V": 1.52}, "density_g_per_cm3": 6.69, "volume_Å3_per_atom": 11.44, "volume_above_vegards_law_percent": 0.0, "mean_nearest_neighbour_distances_Å": {"Gd–O": 2.45, "Y–O": 2.43}}, "ground_state": {"method": "r²SCAN+U", "program": "dft", "energy_above_hull_meV_per_atom": 1}, "notes_on_the_results": {"notes": ["The cell's spins were started in the ferrimagnetic order that was found for GdVO3, but any on Y as they lie in YVO3, with its ions' orbitals filled as in the end members. No other start was tried, so a lower state may exist, and a real alloy's spins may be disordered. The mixing energy is taken from each end member's own lowest state, which for YVO3 is ferromagnetic.", "Of its spins, 16 of the 16 on V ended against the net moment, and none had turned over.", "The structure is the supercell's average, in GdVO3's symmetry, and the atoms lie up to 0.03 Å from its sites. A learned potential took the relaxation's first steps, and DFT finished it.", "The formation energy is relative to ferromagnetic hcp Gd, hcp Y (ferromagnetic in r²SCAN, unlike the real metal; the moments lower that metal by about 40 meV per Y atom), V's fitted energy and O₂'s fitted energy."]}, "run_times": {"this_property": ["r²SCAN+U single point, 12 runs (20 atoms, spin-polarised): from 8 s (24 k-points, light settings) to 2.1 min (180 k-points) on 4 vCPUs, summing to 13 min.", "r²SCAN+U single point, 33 runs (spin-polarised, light settings): from 15 s to 1.8 min (both of those: 20 atoms, 90 k-points) on 16 vCPUs, summing to 22 min.", "r²SCAN+U search for the lowest filling of the orbitals, 4 runs (20 atoms, 18 k-points, spin-polarised, light settings): 36 s to 13 min each on 4 vCPUs, summing to 22 min.", "r²SCAN+U relaxation, 2 runs (20 atoms, spin-polarised): 80 s (36 k-points, 9 steps) and 5.1 min (180 k-points, 5 steps) on 4 vCPUs (Intel Xeon).", "r²SCAN+U relaxation (20 atoms, 90 k-points, spin-polarised, 4 steps): 23 s on 16 vCPUs (AMD EPYC).", "r²SCAN+U single point with band energies (20 atoms, 180 k-points, bands at 117 k-points, spin-polarised): 4 s on one H100 GPU.", "r²SCAN+U single point with band energies (20 atoms, 180 k-points, bands at 42 k-points, spin-polarised): 88 s on 4 vCPUs (Intel Xeon Platinum 8488C).", "The learned potential PET-OMat, first guess at the structure, which DFT may not use (20 atoms): 10 s on 4 vCPUs (AMD EPYC).", "r²SCAN+U single point, 10 runs (20 atoms): from 11 s (90 k-points, light settings) to 43 s (96 k-points, spin-polarised, light settings) on 4 vCPUs (AMD EPYC), summing to 4.8 min.", "r²SCAN+U single point, 24 runs (spin-polarised): from 16 s (20 atoms, 90 k-points, light settings) to 7.3 min (80 atoms, 48 k-points) on 16 vCPUs, summing to 28 min.", "r²SCAN+U relaxation, 4 runs (spin-polarised): from 24 s (20 atoms, 36 k-points, 8 steps) to 7.6 min (80 atoms, 3×3×3 k-mesh, 6 steps) on 16 vCPUs (AMD EPYC), summing to 9.4 min.", "r²SCAN+U single point with band energies, 5 runs (spin-polarised): from 17 s (20 atoms, 200 k-points, bands at 24 k-points) to 10 min (80 atoms, 48 k-points, bands at 59 k-points) on 16 vCPUs (AMD EPYC), summing to 30 min.", "The learned potential PET-OMat, relaxations of the shaken end members, with the choice of their supercell (80 atoms): 34 s on 4 vCPUs (AMD EPYC).", "icet and the learned potential PET-OMat, search for a special quasirandom structure, and its relaxation to start DFT from (80 atoms): 36 s on 4 vCPUs (AMD EPYC).", "HSE06 single point with band energies (80 atoms, 8 k-points, bands at 3 k-points, spin-polarised): 12 min on 32 vCPUs (AMD EPYC).", "Together these used 33 vCPU-hours and 4 s of an H100.", "Its runs, timed or not, include those on its pure end members."]}}